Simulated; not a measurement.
{"formula": "EuPt2", "space_group": "Fd-3m", "property": "Raman spectrum", "method": {"name": "harmonic modes at Γ, from force constants by displacements in r²SCAN", "program": "The DFT code, with our own scripts for the modes and their symmetries", "known_error": "In our tests on 8 metals, half of 23 measured Raman lines were met within 2.1%, but three were 13 to 15% off."}, "notes": ["The lines' areas aren't calculated.", "Scattering by magnons is left out.", "The k-points can move a metal's low modes far: in our tests a denser mesh raised one by half in one metal, and made a large imaginary one real in another.", "The values leave out spin–orbit coupling.", "The remaining notes are on the crystal's structure and ground state.", "r²SCAN puts Eu's filled 4f levels too high, which narrows the gap of a compound of divalent Eu or closes it, and its volume can be 5% too small.", "r²SCAN can choose the wrong magnetic order in a metal."], "caution": "Some of these results are doubtful; see the notes after them.", "values": {"lines_allowed_by_symmetry": 1, "strongest_line_cm-1": 112, "strongest_line_percent_of_area": null, "strongest_line_efficiency_1e-9_per_cm_per_sr": null, "total_efficiency_1e-9_per_cm_per_sr": null, "lines": [{"frequency_cm-1": 112, "symmetry": "T2g", "kinetic_energy_and_motion": "Eu 100%"}], "optical_modes_by_where_symmetry_allows_them": {"Raman": "T2g", "infrared": "2T1u", "neither Raman nor infrared": "A2u + Eu + T2u"}}, "structure": {"origin_choice": 2, "cell": {"a": 7.744}, "sites": [["Eu", "8a", 0.125, 0.125, 0.125], ["Pt", "16d", 0.5, 0.5, 0.5]], "relaxed_in": "r²SCAN", "starting_structure": "a measured one from the Crystallography Open Database"}, "ground_state": {"method": "r²SCAN", "program": "dft", "energy_above_hull_meV_per_atom": 0, "magnetic_order": "ferromagnetic"}, "notes_on_the_results": {"notes": ["In r²SCAN the crystal has no gap, so any laser would be in resonance.", "A separate calculation of its harmonic spectrum, by frozen waves, found no imaginary mode at its own wavevectors.", "The remaining notes are on the crystal's structure and ground state.", "Spin–orbit coupling takes the ground state's density of states at the Fermi level from 1.00 to 1.24 per eV per atom. So large a change may come from a sharp peak, and is then unreliable."]}, "run_times": {"this_property": ["r²SCAN finite-difference Γ-point phonons with their ground state (6 atoms, 9×9×9 k-mesh, spin-polarised): 2.1 min on 16 vCPUs (Intel Xeon)."]}}